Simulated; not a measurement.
{"material": "amorphous Sc₀.₆Ca₀.₄O₁.₃ on GaN", "family": "amorphous insulators on GaN and silicon carbide", "design": {"channel": "GaN", "host": "Sc", "guest": "Ca", "share": 0.4, "nitrogen": 0}, "what": "band alignment of amorphous Sc₀.₆Ca₀.₄O₁.₃ on GaN(0001)", "method": "The line-up is the mean of 10 stacks in r²SCAN, and the insulator's edges are the median of 6 vibrating cells in dielectric-dependent PBE0. All were quenched with the learned potential PET-MAD. The channel's edges are HSE06's, with spin–orbit coupling. The code is our DFT code, but for the channel's lattice and spin–orbit shift and the permittivity, which are VASP's. The interfaces are abrupt, with no interlayer. A stack has a gap if r²SCAN gives it over 0.3 eV at its one k-point. The others are averaged in, and the barriers are unsound if they are the majority. The optical permittivity is from r²SCAN in VASP.", "check_against_measurements": {"summary": "Barriers for holes were compared with 18 photoemission values from three groups, mostly of simple oxides on GaN. A change of insulator within one group's values was 0.63 eV off, against 1.03 eV for predicting no change, but among the metal oxides alone it was hardly better than predicting no change. Barriers for electrons failed the same check (1.6 eV off, no better than no change), and oxynitrides, the interface's own dipole and the other properties are unchecked.", "properties": {"barrier for holes": {"bar": "missed, with an error in a change of 0.63 eV, where 0.5 was allowed and predicting no change gives 1.03", "least_change_taken_as_resolved": "0.65 eV"}}, "failed": {"barrier for electrons": "an error in a change of 1.63 eV, against a bar of 0.50 and 1.60 for predicting no change"}}, "known_limit": "Against 12 measured cases on GaN and SiC, ten of this method's conduction edges were within about 0.8 eV, as often high as low. MgO's was about 3 eV too low, and that of an oxide of Al and Ti 1.5 eV too high. So a change in the barrier for electrons between insulators was no better than predicting none.", "caveats": ["By our own rule, a cell is partly crystallised if its cations' strongest Bragg peak is over half a perfect crystal's. Glassy ones have 0.15 to 0.4 of it, and some lie between.", "The hybrid's gaps of these glasses can miss those of real films by about 2 eV either way. Silica's is 9.9 eV against a measured 8.9 (Afanas'ev and Stesmans, 2000), and MgO's barriers on GaN are 2.3 eV for holes and 0.1 for electrons, against a measured 1.2 and 2.8 (Supardan and colleagues, 2019)."], "percent_of_stacks_with_a_gap": 100.0, "channel_gap_ev": 3.154, "values": {"electron_barrier_ev": 1.573, "hole_barrier_ev": 0.927, "insulator_gap_ev": 5.654}, "standard_errors_of_sampling": {"electron_barrier_ev": 0.114, "hole_barrier_ev": 0.122, "insulator_gap_ev": 0.12}, "partly_crystallised_but_counted_with_the_rest": {"stacks": "1 of 10", "cells_of_the_glass": "0 of 6"}, "definitions": "The barrier for holes is the channel's valence edge less the insulator's, and that for electrons is the insulator's conduction edge less the channel's. By our own rule, the glass's valence edge passes over one filled level for every 20 anions, which in oxides usually puts it 0.2 to 0.7 eV under the highest, and with nitrogen can put it further. Its conduction edge passes over up to as many empty levels that are spread over fewer than ten atoms.", "run_times": ["r²SCAN and HSE06 on the channel's crystal in our DFT code (4 atoms): 11 s on 16 vCPUs (Intel Xeon).", "melt, quench and vibrations of the glass with PET-MAD, 6 runs (108 atoms): 1,747 to 2,456 s each on 4 vCPUs (AMD EPYC).", "r²SCAN relaxation of the glass in our DFT code, 6 runs (108 atoms): 150 to 743 s each on 16 vCPUs (AMD EPYC, Intel Xeon).", "levels of the glass in our DFT code, once with HSE06 and twice with dielectric-dependent PBE0, 6 runs (108 atoms): 341 to 473 s each on 16 vCPUs (AMD EPYC, Intel Xeon).", "melt and quench of the insulator on the channel with PET-MAD, 10 runs (292 atoms): 1,396 to 2,724 s each on 16 vCPUs (AMD EPYC).", "r²SCAN relaxation of the stack in our DFT code, 10 runs (382 atoms): 433 to 1,124 s each on 16 vCPUs (Intel Xeon)."]}